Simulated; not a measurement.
{"formula": "ZrOs", "space_group": "Pm-3m", "property": "electron–phonon coupling and superconductivity", "method": {"name": "Harmonic phonons and their coupling to the electrons by linear response in PBEsol, with spin–orbit coupling, and then the isotropic Eliashberg equations, with an assumed μ* of 0.13, the conventional value (arXiv:cond-mat/9604124), which we take at the phonons' root mean square energy", "program": "dft", "known_error": "In our tests on 11 heavy superconductors it gave 0.4 to 3.4 times the measured transition temperatures, and typically 0.8 times."}, "notes": ["The mesh of phonons stands for a supercell 14 Å wide. The electrons' smearing of 0.4 eV, with which the phonons were calculated, can hide a weak charge-density wave. For the sums over the Fermi surface, the phonons and their coupling were interpolated onto a much denser mesh.", "With an eighth of the points on the mesh for the Fermi surface, λ comes out within 1%. The full mesh's density of states is within 3% of the converged one. The phonons' own mesh wasn't refined. At q = (0.5, 0, 0) and q = (0.5, 0.5, 0) in the reciprocal axes of the cell that is given, where a distortion would double the primitive cell, the phonons are merely interpolated, so an instability there could be missed.", "A transition temperature of zero means that none was found down to 0.1 K.", "It's in PBEsol since we don't run r²SCAN's linear response with spin–orbit coupling."], "caution": "Some of these results are doubtful; see the notes after them.", "values": {"electron_phonon_coupling_lambda": 0.13, "lambda_by_the_element_that_moves": {"Zr": 0.07, "Os": 0.06}, "three_lowest_branches_share_of_lambda_percent": 44, "most_strongly_coupled_share_of_the_zone_that_gives_half_of_lambda_percent": 27, "superconducting_temperature_K": 0.0, "superconducting_temperature_at_other_mu_star_K": {"0.10": 0, "0.16": 0}, "superconducting_temperature_anisotropic_K": 0.0, "sommerfeld_coefficient_with_phonon_enhancement_mJ_per_K2_per_mol_of_formula_units": 1.1, "states_of_both_spins_at_fermi_level_per_eV_per_atom": 0.21, "plasma_energy_eV": 4.9, "root_mean_square_fermi_speed_1e6_m_per_s": 0.86, "coupling_weighted_logarithmic_mean_phonon_energy_meV": 20, "coupling_weighted_root_mean_square_phonon_energy_meV": 22, "lambda_times_mean_square_phonon_energy_meV2": 59, "phonon_energy_below_which_half_of_lambda_lies_meV": 20, "highest_phonon_energy_meV": 37}, "measured": ["Measured: superconducting temperature 1.5 K."], "structure": {"cell": {"a": 3.273}, "sites": [["Zr", "1a", 0, 0, 0], ["Os", "1b", 0.5, 0.5, 0.5]], "relaxed_in": "r²SCAN", "starting_structure": "a measured one from the Crystallography Open Database"}, "ground_state": {"method": "r²SCAN", "program": "dft", "energy_above_hull_meV_per_atom": 0, "magnetic_order": "none"}, "notes_on_the_results": {"notes": ["The values aren't for the structure given, but for the one to which it relaxes again in PBEsol without spin–orbit coupling, where its volume is 2.4% smaller."]}, "run_times": {"this_property": ["PBEsol single point (2 atoms, 256 k-points): 4 s on 4 vCPUs (AMD EPYC).", "PBEsol relaxation, 2 runs (2 atoms, 5 steps): 8 s (2,916 k-points) and 14 s (6,912 k-points) on 4 vCPUs (AMD EPYC).", "PBEsol+SOC DFPT electron–phonon coupling with its ground state, Boltzmann resistivity and Eliashberg equations (2 atoms, 1,458 k-points, 54-point q-mesh, 35,152-point fine k- and q-mesh): 11 min on 60 vCPUs (Intel Xeon).", "Together these used 11 vCPU-hours."]}}